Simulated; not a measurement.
{"formula": "Dy", "space_group": "Im-3m", "property": "orbital make-up of the electronic states", "method": {"name": "r²SCAN, with Löwdin's projections of the states", "program": "our DFT code", "known_error": "In our tests on 61 crystals, our DFT code and VASP agreed within 0.05 eV on a centre and 1 point on a share nine times in ten, but another choice of orbitals often changes a share by 10 to 60% of itself, and typically moves a centre by 0.1 eV, or by 0.3 for an early metal's d and 0.7 for a metal's p."}, "notes": ["Our DFT code projects the states on free atoms' orbitals, made orthogonal by Löwdin's method, and our own script averages over energy, so counts and shares are approximate.", "A shell's centre is the mean energy of the middle 80% of its filled states, over all its element's atoms, and its marks are the means around their 10% and 90% points. Its count includes its share of the bonds, so a formally empty shell has one too.", "Energies are from the Fermi level, and states are counted down to −17 eV. A shell may have gaps between its marks, so its centre is a mean and needn't be a level. Weight in a distant band can pull a mark far out, and the centre too.", "Densities of states are of both spins, and are converged to about 5%, except beside narrow peaks and in dips. Those at the Fermi level are averaged over about 0.1 eV, so beside a steep edge they take in its tail.", "The rest of the states lies in shells that aren't named, such as most elements' outer s, or in no orbital, as between the atoms. Most metals' empty p shells aren't projected on, so their neighbours' counts and shares take in part of that weight.", "The d shell of Dy is wide enough to take in part of the neighbours' states, so its weight in the filled states and at the Fermi level can be too high.", "The remaining notes are on the crystal's structure and ground state.", "Dy is calculated as trivalent, with its 4f electrons held in the core, so their moment and levels are left out. Its PAW file is pslibrary's, regenerated with an added f projector that was set by agreement with VASP."], "structure": {"cell": {"a": 3.999}, "sites": [["Dy", "2a", 0, 0, 0]], "relaxed_in": "r²SCAN", "starting_structure": "a calculated one from the Materials Project"}, "values": {"filled_shells": {"Dy 5d": {"electrons_per_atom": 2.1, "centre_eV": -1.08, "lower_mark_eV": -2.3, "upper_mark_eV": -0.1}}, "states_at_the_fermi_level_per_eV_per_atom": 2.2, "mean_states_per_eV_per_atom_in_ranges_from_the_fermi_level": {"−1.5 to 0 eV": 1.04, "−0.3 to 0 eV": 1.88, "0 to 0.3 eV": 2.41, "0 to 1.5 eV": 1.7}, "shares_at_the_fermi_level_percent": {"Dy 5d": 91, "the rest": 9}, "states_at_the_fermi_level_per_eV_per_atom_of_its_element": {"Dy 5d": 2.01}}, "ground_state": {"method": "r²SCAN", "program": "our DFT code", "energy_above_hull_meV_per_atom": 117, "magnetic_order_without_4f_moments": "none"}, "notes_on_the_results": {"notes": ["Within 1.5 eV of the Fermi level the density of states, per eV and atom and averaged over about 0.1 eV, is highest (2.54) at +0.30 eV. It stays above half of that from −0.28 to +0.93 eV. Within 1.5 eV of the Fermi level it is lowest (0.55) at −0.60 eV.", "The remaining notes are on the crystal's structure and ground state.", "Another structure of this formula, a measured one (COD 9010993) in space group P6_3/mmc, lies 117 meV per atom below the crystal."]}, "run_times": {"this_property": ["Our DFT code, r²SCAN single point with density of states (1 atom, 13×13×13 k-mesh, 23×23×23 k-mesh for the density of states): 6 s on 4 vCPUs (AMD EPYC)."]}}